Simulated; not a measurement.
{"formula": "Te", "space_group": "R-3", "property": "Seebeck coefficient against doping and temperature", "of": {"carriers": "holes"}, "method": {"name": "Boltzmann equation at a constant relaxation time, on r²SCAN's bands with spin–orbit coupling and without rVV10", "program": "The DFT code and BoltzTraP2 26.3.1", "known_error": "In our tests on 18 doped crystals with gaps under 1 eV in r²SCAN, it missed 76 measured coefficients by 24 μV/K in the median, and nine in ten by under 100."}, "notes": ["BoltzTraP2 interpolated the bands from 795 k-points that symmetry leaves distinct, and misses further points near the edges by about 8 meV.", "Each mass is that of one parabolic band with as many holes and the same conductivity or Seebeck coefficient. Those are of the holes alone, and count the undoped crystal's own among them.", "The values without an axis are for grains of all orientations side by side.", "While one sign of carrier conducts, the coefficient depends on how the relaxation time changes with energy, and not on its length. The second set of values has scattering in proportion to the density of states, which in doped crystals missed measurements by more, nearly always falling short, and sometimes had the wrong sign.", "The highest power factor is sought among the dopings of 10¹⁷ to 10²¹ per cm³ that give the coefficient the carriers' own sign, and leave the Fermi level within 0.5 eV of the gap.", "Doping only moves the Fermi level in the static crystal's bands, which is crude at 10²¹ per cm³. Phonon drag and polarons are left out, and whether the crystal can be so doped or so heated isn't calculated.", "The remaining notes are on the crystal's structure and ground state.", "Without spin–orbit coupling, a narrow gap in r²SCAN+rVV10 of a compound of Sb, Te, Hg or Tl can be too wide as well as too narrow."], "caution": "Some of these results are doubtful; see the notes after them.", "structure": {"cell": {"a": 12.228, "c": 4.813}, "sites": [["Te", "18f", 0.0377, 0.2191, 0.1476]], "relaxed_in": "r²SCAN+rVV10", "starting_structure": "a calculated one from the Alexandria database"}, "values": {"net_doping_per_cm3": [1e+18, 1e+19, 1e+20, 1e+21], "seebeck_coefficient_microvolt_per_K": {"300 K": [554, 360, 191, 73], "600 K": [367, 474, 289, 116], "900 K": [60, 217, 324, 146]}, "seebeck_coefficient_with_scattering_by_density_of_states_microvolt_per_K": {"300 K": [457, 261, 89, 45], "600 K": [218, 375, 198, 75], "900 K": [4, 137, 252, 105]}, "seebeck_coefficient_by_axis_microvolt_per_K": {"a": {"300 K": [554, 360, 191, 74], "600 K": [375, 476, 290, 118], "900 K": [76, 229, 326, 147]}, "c": {"300 K": [554, 359, 189, 67], "600 K": [320, 467, 282, 108], "900 K": [-26, 146, 313, 137]}}, "conductivity_over_relaxation_time_1e18_per_ohm_m_s": {"300 K": [0.13, 1.3, 11, 82], "600 K": [0.16, 0.94, 9.0, 73], "900 K": [1.5, 1.7, 7.6, 64]}, "conductivity_over_relaxation_time_by_axis_1e18_per_ohm_m_s": {"a": {"300 K": [0.16, 1.6, 14, 110], "600 K": [0.2, 1.2, 12, 95], "900 K": [1.9, 2.2, 9.8, 83]}, "c": {"300 K": [0.057, 0.56, 5.1, 35], "600 K": [0.072, 0.41, 3.9, 30], "900 K": [0.72, 0.77, 3.2, 26]}}, "undoped_seebeck_coefficient_microvolt_per_K": {"300 K": -14, "600 K": 31, "900 K": 39}, "undoped_seebeck_coefficient_with_scattering_by_density_of_states_microvolt_per_K": {"300 K": -283, "600 K": -90, "900 K": -12}, "undoped_seebeck_coefficient_by_axis_microvolt_per_K": {"a": {"300 K": -15, "600 K": 44, "900 K": 56}, "c": {"300 K": -9, "600 K": -39, "900 K": -46}}, "undoped_conductivity_over_relaxation_time_1e18_per_ohm_m_s": {"300 K": 0.00017, "600 K": 0.13, "900 K": 1.5}, "undoped_conductivity_over_relaxation_time_by_axis_1e18_per_ohm_m_s": {"a": {"300 K": 0.00022, "600 K": 0.16, "900 K": 1.9}, "c": {"300 K": 7.7e-05, "600 K": 0.061, "900 K": 0.72}}, "undoped_carriers_of_each_sign_per_cm3": {"300 K": 660000000000000.0, "600 K": 7.1e+17, "900 K": 1.1e+19}, "fermi_level_below_the_valence_band_top_eV": {"300 K": [-0.1, -0.04, 0.04, 0.15], "600 K": [-0.25, -0.15, -0.03, 0.13], "900 K": [-0.28, -0.25, -0.11, 0.11]}, "conductivity_mass_in_electron_masses": {"300 K": [0.22, 0.22, 0.25, 0.34], "600 K": [0.3, 0.3, 0.31, 0.38], "900 K": [0.37, 0.37, 0.38, 0.44]}, "seebeck_mass_in_electron_masses": {"300 K": [1.6, 1.6, 1.9, 2.5], "600 K": [2.1, 2.1, 2.2, 2.2], "900 K": [2.1, 2.1, 2.1, 2.0]}, "highest_power_factor_over_relaxation_time_1e10_W_per_m_K2_s": {"300 K": 55, "600 K": 110, "900 K": 140}, "doping_at_that_power_factor_per_cm3": {"300 K": 4e+20, "600 K": 5e+20, "900 K": 7e+20}, "seebeck_coefficient_at_that_power_factor_microvolt_per_K": {"300 K": 114, "600 K": 164, "900 K": 179}, "gap_of_these_bands_eV": 0.56}, "ground_state": {"method": "r²SCAN+rVV10", "program": "dft", "energy_above_hull_meV_per_atom": 27, "magnetic_order": "none"}, "notes_on_the_results": {"notes": ["The undoped crystal's own electrons and holes change the coefficient by 10 μV/K or more up to 10¹⁸ per cm³ at 600 K and up to 10²⁰ at 900 K, and the second set's often at heavier doping and lower temperature too. Those values hang on the gap, and on giving electrons and holes the same relaxation time. r²SCAN usually makes a gap too narrow. HSE06 gives these bands a gap of 0.77 eV.", "The bands have a gap of 0.56 eV, against a gap of 0.60 eV without spin–orbit coupling.", "Within 0.3 eV of their top, the valence bands have maxima at a point near k = (0.38, −0.31, 0.12) (6 valleys) and at a point near k = (0.62, −0.3, 0.24) (6 valleys, 0.08 eV lower). Here k is in the reciprocal axes of the conventional cell. Valleys with a barrier of under 15 meV between them count as one.", "The undoped values hang on the gap, and the coefficient above all on the assumption that electrons and holes have the same relaxation time. At 600 and 900 K the two sets disagree even in its sign, so the bands alone don't settle it. At 300 K they hold only for a perfect crystal, since a real one's defects can outnumber so few carriers. At 300 K the coefficient can be tens of μV/K off, since the sums count no state over 18 kT from the Fermi level.", "The remaining notes are on the crystal's structure and ground state.", "The crystal lies 27 meV per atom above another structure of this formula, a measured one (COD 9008580) in space group P3_221, whose strongest bonds, judged by their lengths, form chains."]}, "run_times": {"this_property": ["r²SCAN single point, 2 runs (6 atoms): 6 s (54 k-points) and 9 s (200 k-points) on 4 vCPUs (AMD EPYC).", "r²SCAN single point with band energies, 6 runs (6 atoms, 112 k-points): from 7 s (bands at 23 k-points) to 18 s (bands at 135 k-points) on 4 vCPUs (AMD EPYC), summing to 63 s.", "r²SCAN+SOC single point with band energies, 4 runs (6 atoms, 112 k-points): from 11 s (bands at 37 k-points) to 40 s (bands at 273 k-points) on 16 vCPUs (AMD EPYC), summing to 2.0 min.", "BoltzTraP2, band interpolation and Boltzmann transport (6 atoms, 8 bands, 795 irreducible k-points): 22 s on 4 vCPUs (Intel Xeon).", "BoltzTraP2, band interpolation and search for valleys (6 atoms, 8 bands, 795 irreducible k-points): 20 s on 4 vCPUs (Intel Xeon).", "Together these used 39 vCPU-minutes."]}}